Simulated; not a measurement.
{"formula": "Sr4F9", "space_group": "I4/mmm", "property": "effective masses", "method": {"name": "r²SCAN without spin–orbit coupling or phonons, as the bare bands' conductivity masses, averaged over each edge's carriers at 300 K", "program": "The DFT code and BoltzTraP2 26.3.1", "known_error": "We have no test on magnets or on bands as narrow as its electrons' and holes', whose masses depend strongly on the functional, and whose real carriers often hop as small polarons."}, "notes": ["A carrier's mass is the harmonic mean over directions.", "The distance to the next band is the least at one k-point, among the states within 0.1 eV of the edge.", "The masses are averaged over magnetic domains.", "A density-of-states mass is that of one band with both spins which would hold as many carriers.", "The moments are held in their order, which a real crystal may have lost at 300 K. Another order, even of nearly the same energy, can halve or double a heavy mass.", "Coordinates of k are in the reciprocal axes of the conventional cell.", "The remaining notes are on the crystal's structure and ground state.", "Where the moments lie on non-metals, the gap in r²SCAN can be far narrower than a hybrid functional's.", "r²SCAN can choose the wrong magnetic order, or give one to a crystal that really has none."], "caution": "Some of these results are doubtful; see the notes after them.", "structure": {"cell": {"a": 5.844, "c": 11.56}, "sites": [["Sr", "4c", 0, 0.5, 0], ["Sr", "4e", 0, 0, 0.2415], ["F", "2a", 0, 0, 0], ["F", "16m", 0.2417, 0.2417, 0.3731]], "relaxed_in": "r²SCAN", "starting_structure": "a calculated one, made by putting other elements into a structure from the Materials Project or the Crystallography Open Database and relaxing it with the learned potential PET-OMat"}, "values": {"electron_mass_mₑ": 8.1, "electron_masses_by_direction_mₑ": {"in the ab plane": 21, "along c": 3.7}, "electron_density_of_states_mass_mₑ": 6.5, "effective_density_of_conduction_states_at_300_K_per_cm3": 4.2e+20, "conduction_bottom_at": "zone-boundary point k = (0.5, 0.5, 0)", "distance_to_the_next_conduction_band_of_its_spin_eV": "over 5", "distance_to_the_conduction_bottom_of_the_other_spin_eV": "over 5", "hole_mass_mₑ": 3.7, "hole_masses_by_direction_mₑ": {"in the ab plane": 14, "along c": 1.5}, "hole_density_of_states_mass_mₑ": 5.4, "effective_density_of_valence_states_at_300_K_per_cm3": 3.1e+20, "valence_top_at": "Γ", "distance_to_the_next_valence_band_of_its_spin_eV": 0.03, "distance_to_the_valence_top_of_the_other_spin_eV": 0.03}, "ground_state": {"method": "r²SCAN", "program": "dft", "energy_above_hull_meV_per_atom": 40, "magnetic_order": "ferromagnetic", "kind_of_order_is_decided_in_this_method": false}, "notes_on_the_results": {"notes": ["Electrons, whose edge lies at the zone-boundary point k = (0.5, 0.5, 0): 20.8 mₑ in the ab plane and 3.66 along c, with a harmonic mean of 8.12. Their density-of-states mass, that of one band with both spins which would hold as many carriers as all their valleys do, is 6.51 mₑ. At the edge's own wavevector, the next band of its spin lies 8.98 eV higher. Among the states within 0.1 eV of the edge, that vertical distance falls to about 7.77 eV. The other spin's edge lies about 7.35 eV higher.", "The gap of these bands, 0.25 eV, is well under HSE06's, 1.61, so their edges may be other states than the real ones, or have other shapes.", "The remaining notes are on the crystal's structure and ground state.", "A distortion to a lower symmetry strains the crystal by up to 1.7% and shifts atoms by up to 0.06 Å, which is averaged out in the structure that is given."]}, "run_times": {"this_property": ["r²SCAN single point with band energies, 6 runs (13 atoms, 200 k-points, spin-polarised): from 11 s (bands at 1 k-point) to 30 s (bands at 320 k-points) on 16 vCPUs (AMD EPYC), summing to 2.4 min.", "BoltzTraP2, band interpolation and Boltzmann transport (13 atoms, 18 bands, 547 irreducible k-points): 11 s on 4 vCPUs (AMD EPYC).", "Together these used 39 vCPU-minutes."]}}